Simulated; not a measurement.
{"formula": "ZnPt2RhO6", "space_group": "Cmmm", "property": "a calculation that gave no result", "of": {"calculation": "magnetocrystalline anisotropy", "settings": {"functional": "r2SCAN", "self-consistent": false}}, "method": {"name": "magnetocrystalline anisotropy, for the crystal as relaxed in r²SCAN", "program": "dft"}, "notes": ["The remaining notes are on the crystal's structure and ground state.", "Without a U, r²SCAN can turn an insulating oxide or halide with moments into a metal.", "r²SCAN can give a metal moments that are too large, or that the real one lacks, and can choose the wrong order."], "caution": "The crystal's structure or ground state is in some doubt; see the notes after the results.", "structure": {"cell": {"a": 7.1, "b": 10.022, "c": 3.121}, "sites": [["Zn", "2a", 0, 0, 0], ["Pt", "4f", 0.25, 0.25, 0.5], ["Rh", "2b", 0.5, 0, 0], ["O", "4j", 0, 0.1487, 0.5], ["O", "8p", 0.2067, 0.3719, 0]], "relaxed_in": "r²SCAN", "starting_structure": "a calculated one from the Open Quantum Materials Database"}, "ground_state": {"method": "r²SCAN", "program": "dft", "energy_above_hull_meV_per_atom": 69, "magnetic_order": "ferromagnetic", "kind_of_order_is_decided_in_this_method": false}, "notes_on_the_results": {"notes": ["The anisotropy is not settled, since the spins' response to spin–orbit coupling could not be solved.", "The remaining notes are on the crystal's structure and ground state.", "The magnetic order is undecided, since the lowest states are too close to rank with confidence."]}, "run_times": {"this_calculation": ["r²SCAN single point with force-theorem magnetic anisotropy, stopped by an error (10 atoms, 432 k-points, spin-polarised): 19 s on 16 vCPUs (AMD EPYC)."]}}